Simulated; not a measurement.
{"formula": "Pt8Si", "space_group": "I4/mmm", "property": "relaxed structure and formation energy", "method": {"name": "r²SCAN", "program": "our DFT code", "known_error": "On alloys and other crystals with few anions or none in our tests, it missed measured formation enthalpies by 0.05 eV per atom and volumes by 1.5% on average. Its competing phases and elements may have used one too. Put on one zero, their energies agreed within 0.13 meV per atom in nine of ten, but about one magnetic run in fifty ended in another state."}, "notes": ["A learned potential took the relaxation's first steps, and DFT finished it. No distortion of lower symmetry was looked for, except any that an order of spins or orbitals brings, so the crystal may be unstable against one.", "The values with spin–orbit coupling rest on a further run, with no atom moved. All the others leave it out. In our tests on six compounds, our DFT code and VASP differed by 0.01 eV per atom on average in the coupling's effect on the formation energy.", "The hull is built from a list of measured and predicted phases of these elements, in the same method. Most of those were relaxed by a learned potential and then loosely by DFT, which in a few left the potential's cell as it was.", "In our tests the cohesive energies of 22 transition metals missed by 0.4 eV per atom on average, and a compound carries its elements' errors in proportion.", "The states at the Fermi level are averaged over about 0.1 eV.", "A label such as Pt1 counts that element's sites, in the structure's order.", "The formation energy is relative to fcc Pt and diamond Si.", "Our list of phases has no other structure of this formula, so none was compared."], "structure": {"cell": {"a": 8.297, "c": 3.903}, "sites": [["Pt", "8h", 0.3386, 0.3386, 0], ["Pt", "8i", 0.3281, 0, 0], ["Si", "2a", 0, 0, 0]], "relaxed_in": "r²SCAN", "before_relaxation": {"source": "a guess, made by putting other elements into a known structure and scaling its cell", "space_group": "I4/mmm", "cell": {"a": 8.314, "c": 3.93}, "sites": [["Pt", "8h", 0.3333, 0.3333, 0], ["Pt", "8i", 0.3339, 0, 0], ["Si", "2a", 0, 0, 0]]}}, "values": {"formation_energy_eV_per_atom": -0.155, "energy_above_hull_meV_per_atom": 113, "cohesive_energy_eV_per_atom": 5.72, "band_gap_eV": 0.0, "states_at_fermi_level_per_eV_per_atom": 1.06, "unenhanced_sommerfeld_coefficient_mJ_per_K2_per_mol_of_atoms": 2.49, "density_g_per_cm3": 19.64, "volume_Å3_per_atom": 14.93, "magnetic_order": "none", "formation_energy_with_spin_orbit_eV_per_atom": -0.143, "band_gap_with_spin_orbit_eV": 0.0, "states_at_fermi_level_with_spin_orbit_per_eV_per_atom": 0.97, "dimensions_of_bonding": 3, "is_polar": false, "nearest_neighbours_Å": {"Pt–Pt": 2.68, "Pt–Si": 2.72}, "neighbours": {"Pt1": "10 Pt at 2.68 to 2.85 Å and 2 Si at 2.72 Å [cuboctahedron]", "Pt2": "1 Si at 2.72 Å and 11 Pt (4 at 2.74, 6 at 2.81 and 1 at 2.85 Å) [cuboctahedron]", "Si": "12 Pt at 2.72 Å [cuboctahedron]"}, "shortest_distances_of_other_pairs_Å": {"Si–Si": 3.9}, "lowest_mixture_of_other_formulas": [{"formula": "Pt", "share_of_atoms": 0.611}, {"formula": "Pt5Si2", "space_group": "I4/m", "share_of_atoms": 0.389, "formation_energy_eV_per_atom": -0.69, "structure_is_from": "our own calculations"}], "energy_above_that_mixture_meV_per_atom": 113}, "notes_on_the_results": {"notes": ["No lower state came from starting with parallel or opposed spins."]}, "run_times": {"relaxation_and_ground_state": ["The learned potential PET-MAD, first guess at the structure, which DFT may not use (9 atoms): 13 s on 4 vCPUs (AMD EPYC).", "Our DFT code, r²SCAN single point, 7 runs (9 atoms): from 8 s (320 k-points, light settings) to 20 s (320 k-points, spin-polarised, light settings) on 4 vCPUs (AMD EPYC), summing to 1.7 min.", "Our DFT code, r²SCAN single point, 5 runs (spin-polarised, light settings): from 10 s (18 atoms, 160 k-points) to 15 s (9 atoms, 320 k-points) on 16 vCPUs (AMD EPYC), summing to 59 s.", "Our DFT code, r²SCAN relaxation (9 atoms, 320 k-points, 6 steps): 19 s on 4 vCPUs (AMD EPYC).", "Our DFT code, r²SCAN relaxation (9 atoms, 648 k-points, 6 steps): 10 s on 16 vCPUs (AMD EPYC).", "Our DFT code, r²SCAN single point with band energies (9 atoms, 320 k-points, bands at 159 k-points): 20 s on 4 vCPUs (AMD EPYC).", "Our DFT code, r²SCAN single point with density of states (9 atoms, 192 k-points, 1,536-point k-mesh for the density of states): 18 s on 4 vCPUs (AMD EPYC).", "Our DFT code, r²SCAN+SOC single point with density of states (9 atoms, 192 k-points, 1,536-point k-mesh for the density of states): 25 s on 16 vCPUs (AMD EPYC).", "Together these used 36 vCPU-minutes."]}}